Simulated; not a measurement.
{"formula": "Fe2Rh3Si", "space_group": "Cmmm", "property": "orbital make-up of the electronic states", "method": {"name": "r²SCAN, with Löwdin's projections of the states", "program": "our DFT code", "known_error": "In our tests on 61 crystals, our DFT code and VASP agreed within 0.05 eV on a centre and 1 point on a share nine times in ten, but another choice of orbitals often changes a share by 10 to 60% of itself, and typically moves a centre by 0.1 eV, or by 0.3 for an early metal's d and 0.7 for a metal's p."}, "notes": ["Our DFT code projects the states on free atoms' orbitals, made orthogonal by Löwdin's method, and our own script averages over energy, so counts and shares are approximate.", "A shell's centre is the mean energy of the middle 80% of its filled states, over all its element's atoms, and its marks are the means around their 10% and 90% points. Its count includes its share of the bonds, so a formally empty shell has one too.", "Energies are from the Fermi level, and states are counted down to −12 eV, or −17 for Si 3p. A shell may have gaps between its marks, so its centre is a mean and needn't be a level. Weight in a distant band can pull a mark far out, and the centre too.", "Densities of states are of both spins, and are converged to about 5%, except beside narrow peaks and in dips. Those at the Fermi level are averaged over about 0.1 eV, so beside a steep edge they take in its tail.", "The rest of the states lies in shells that aren't named, such as most elements' outer s, or in no orbital, as between the atoms. Most metals' empty p shells aren't projected on, so their neighbours' counts and shares take in part of that weight.", "The remaining notes are on the crystal's structure and ground state.", "r²SCAN puts the magnetic metals Cr, Fe and Co too low in energy beside many of their compounds, so one that has been made can seem unstable, most of all where that element is among its competing phases.", "r²SCAN can give a metal moments that are too large, or that the real one lacks, and can choose the wrong order."], "values": {"filled_shells": {"Fe 3d": {"electrons_per_atom": 6.4, "centre_eV": -3.79, "lower_mark_eV": -5.6, "upper_mark_eV": -1.2}, "Rh 4d": {"electrons_per_atom": 8.4, "centre_eV": -3.33, "lower_mark_eV": -5.9, "upper_mark_eV": -1.3}, "Si 3p": {"electrons_per_atom": 2.8, "centre_eV": -5.21, "lower_mark_eV": -7.6, "upper_mark_eV": -1.7}}, "states_at_the_fermi_level_per_eV_per_atom": 0.48, "mean_states_per_eV_per_atom_in_ranges_from_the_fermi_level": {"−1.5 to 0 eV": 0.62, "−0.3 to 0 eV": 0.44, "0 to 0.3 eV": 0.57, "0 to 1.5 eV": 0.93}, "shares_at_the_fermi_level_percent": {"Fe 3d": 55, "Rh 4d": 30, "Si 3p": 5, "the rest": 10}, "states_at_the_fermi_level_per_eV_per_atom_of_its_element": {"Fe 3d": 0.79, "Rh 4d": 0.29, "Si 3p": 0.14}}, "structure": {"cell": {"a": 4.037, "b": 12.145, "c": 6.406}, "sites": [["Fe", "2a", 0, 0, 0], ["Fe", "2d", 0, 0, 0.5], ["Fe", "4i", 0, 0.3329, 0], ["Rh", "4l", 0, 0.5, 0.2635], ["Rh", "8n", 0, 0.1698, 0.2728], ["Si", "4j", 0, 0.3381, 0.5]], "relaxed_in": "r²SCAN", "starting_structure": "a calculated one from the Alexandria database"}, "ground_state": {"method": "r²SCAN", "program": "our DFT code", "energy_above_hull_meV_per_atom": 35, "magnetic_order": "ferromagnetic"}, "notes_on_the_results": {"notes": ["Within 1.5 eV of the Fermi level the density of states, per eV and atom and averaged over about 0.1 eV, is highest (1.31) at +1.20 eV. Within 1.5 eV of the Fermi level it is lowest (0.43) at −0.20 eV."]}, "run_times": {"this_property": ["Our DFT code, r²SCAN single point with density of states (12 atoms, 486 k-points, 2,890-point k-mesh for the density of states, spin-polarised): 2.2 min on 16 vCPUs (Intel Xeon)."]}}